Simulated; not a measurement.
{"title": "SiCl₂(g) + H* → SiHCl₂*, at a surface Si atom on H-covered Si(001)-2×1, strained by +3.0% in its plane", "sort": "insertion in a surface bond", "process": "epitaxy on Si from the vapour, or its doping, pretreatment or contamination", "equation": "SiCl₂(g) + H* → SiHCl₂*", "surface": "H-covered Si(001)-2×1, strained by +3.0% in its plane: rows of dimers, eight to a cell. Each dangling bond bears H. The site is a surface Si atom. In the equation, * marks a group on the surface.", "molecules": ["dichlorosilylene"], "series": [{"series": "insertion in a surface bond, as the strain changes (reaction: SiCl₂(g) + H* → SiHCl₂*; crystal: Si; face: (001)-2×1; cover of the other sites: H; at a surface Si atom)", "what_changes": "the strain", "here": "strained by +3.0% in its plane"}, {"series": "insertion in a surface bond, as the reaction changes (crystal: Si; face: (001)-2×1; cover of the other sites: H; strain: strained by +3.0% in its plane; at a surface Si atom)", "what_changes": "the reaction", "here": "SiCl₂(g) + H* → SiHCl₂*"}], "method": {"slab": "The slab has 7 atomic layers, and was built, before its strain, at the bulk's r²SCAN+rVV10 lattice constants. Its lowest two layers are held, as is the underside's ending of H. The top's reconstruction and cover were chosen, and weren't tested against others. For this record DFT relaxed all but the 64 held atoms of the slab's 160 (Si₁₁₂H₄₈), in a periodic cell of 15.84 by 15.84 Å at 90° (2.51 nm²) that is 25 Å high.", "dft": "Plane-wave PAW DFT in our DFT code, with a cutoff of 510 eV (around which the plane waves fade out), the single k-point (0.25, 0.25), Gaussian smearing of 0.02 eV and a dipole correction. Each gas is one molecule in a box, at the same cutoff. Structures were converged on r²SCAN+rVV10's own forces, to 0.03 eV/Å unless a doubt says otherwise, by our optimiser, in which a learned potential only chooses the next point. Each energy is then a single point with a search for lower electronic states, magnetic ones included. The values in HSE06-D3(BJ), rev-vdW-DF2, RPBE and ωB97M-V are such single points on r²SCAN+rVV10's structures, and not those methods' own minima or saddles. RPBE has no dispersion term, so can put a state that dispersion binds, as it does a large adsorbed molecule, far too high.", "search": "Paths were searched with the potential PET-MAD (PET-MAD-S 1.6, learned from r²SCAN without spin), with D3(BJ) added. From 1 choice of reacting atoms it relaxed 112 poses with the bonds half made, tried to climb from 19 of them to saddles, and drove the bonds from 10 other starts, and found 18 paths, repeats included. 3 of the lowest paths were then tried in DFT. The record gives one that runs downhill from the gas if there is one, and otherwise the lowest, preferring those without side reactions. Each saddle has a negative curvature in DFT, and was followed down on both sides. A lower path, or another reaction altogether, may exist. Any barrier between the gas and the path's start wasn't searched for in DFT.", "clusters": "A value “on a cluster” is the slab's in ωB97M-V, plus the named method's less ωB97M-V's on H10Cl2Si5, which is cut from each structure around the reacting atoms, with H on its 8 cut bonds. A gas is its own cluster. Those runs are our DFT code's, all-electron and scalar-relativistic, with the functionals in x2c-TZVPPall with added diffuse functions, and with no counterpoise correction. CCSD(T) is on restricted Hartree–Fock orbitals, with a frozen core and frozen natural orbitals, in x2c-TZVPPall, and MP2 adds the step to x2c-QZVPPall with diffuse functions, without extrapolating. Whatever the cluster leaves out, such as most of a molecule's binding by dispersion, stays the hybrid's. As a test of the cut, the change from r²SCAN+rVV10 to ωB97M-V in the barrier differs by 0.01 eV between cluster and slab, or 1% of that value.", "zero_point_terms": "They are harmonic, from the vibrations of 9 atoms at and around the reacting bonds, with all the others held. Each is for r²SCAN+rVV10's own states, and needn't suit a method whose value is between others.", "warnings": "The optimiser's points go through the program's interface for dynamics, which can warn of a trajectory's energy whenever the search jumps to an unrelated structure. A real change of electronic state at a given structure shows against its single point, and is then listed as a doubt."}, "known_errors": ["This sort of step hasn't been checked against measurements. Where 17 of our saddles' energies from the gas were set against experiments, mostly for small molecules on silicon and metals, r²SCAN+rVV10 was off by 0.38 eV on average (70% of their mean size), and too low in 16. On the same structures the error was 0.30 eV (55%) in rev-vdW-DF2, 0.28 eV (51%) in RPBE.", "In 94 random steps of this kind, a second search with two to four times the tries found a path more than 0.1 eV lower, or one with no barrier, in 6, where barriers averaged 1.0 eV. Six slower ones hadn't ended, and neither search can find a mechanism that wasn't among its routes.", "On our structures, mostly of non-metals, VASP's single points repeated 133 of r²SCAN+rVV10's barriers to 0.008 eV on average (1% of their mean size), and 159 reaction energies to 0.012 eV (1%). A finer k-mesh moved such values by under 0.01 eV on average (under 1%), and by 0.17 eV at most.", "Energies are electronic ones, extrapolated to no smearing, with no zero-point, thermal or entropy terms and no spin–orbit coupling. They hold for this slab and coverage, and the slab's size wasn't varied for this case."], "reacting_bonds": {"site_and_mechanism": "the Si atom enters the Si–H bond", "bonds_to_form": ["Si161–Si11", "Si161–H159"], "bonds_to_break": ["Si11–H159"]}, "outcome": "One saddle was found on the path.", "values": [{"quantity": "barrier", "definition": "The energy of the saddle less that of the path's start.", "eV": {"r²SCAN+rVV10": 0.61, "CCSD(T) on a cluster": 0.77, "HSE06-D3(BJ)": 0.78, "rev-vdW-DF2": 0.7, "RPBE": 0.5, "ωB97M-V": 0.89}, "agreement": "The slab's 4 methods with dispersion span 0.28 eV, or 46% of r²SCAN+rVV10's value.", "zero_point_term_to_add_eV": {"r²SCAN+rVV10": -0.02}}, {"quantity": "saddle's energy from the gas", "definition": "The energy of the saddle less that of the reactants apart. It's negative where the saddle lies below the gas's level.", "eV": {"r²SCAN+rVV10": -0.09, "CCSD(T) on a cluster": 0.18, "HSE06-D3(BJ)": -0.2, "rev-vdW-DF2": 0.07, "RPBE": 0.71, "ωB97M-V": 0.25}, "agreement": "The slab's 4 methods with dispersion disagree on the sign, and span 0.45 eV. RPBE, without dispersion, has the opposite sign to r²SCAN+rVV10. CCSD(T) on a cluster has the opposite sign to r²SCAN+rVV10.", "zero_point_term_to_add_eV": {"r²SCAN+rVV10": -0.01}}, {"quantity": "reverse barrier", "definition": "The energy of the saddle less that of the path's end.", "eV": {"r²SCAN+rVV10": 1.96, "CCSD(T) on a cluster": 2.15, "HSE06-D3(BJ)": 1.99, "rev-vdW-DF2": 1.83, "RPBE": 1.81, "ωB97M-V": 2.1}, "agreement": "The slab's 4 methods with dispersion span 0.27 eV, or 14% of r²SCAN+rVV10's value.", "zero_point_term_to_add_eV": {"r²SCAN+rVV10": -0.08}}, {"quantity": "largest rise", "definition": "Each method's own largest rise from one state to a later one, between the reactants and the products, among the states that it calculated. In r²SCAN+rVV10 it's from the path's start to the saddle.", "eV": {"r²SCAN+rVV10": 0.61, "CCSD(T) on a cluster": 0.77, "HSE06-D3(BJ)": 0.78, "rev-vdW-DF2": 0.7, "RPBE": 0.71, "ωB97M-V": 0.89}, "agreement": "The slab's 4 methods with dispersion span 0.28 eV, or 46% of r²SCAN+rVV10's value.", "zero_point_term_to_add_eV": {"r²SCAN+rVV10": -0.02}}, {"quantity": "adsorption energy", "definition": "The energy of the path's start less that of the reactants apart. It's negative where the gas binds, before it reacts. Only places near the reacting sites were searched.", "eV": {"r²SCAN+rVV10": -0.7, "CCSD(T) on a cluster": -0.59, "HSE06-D3(BJ)": -0.98, "rev-vdW-DF2": -0.63, "RPBE": 0.21, "ωB97M-V": -0.64}, "agreement": "The slab's 4 methods with dispersion agree on the sign, and span 0.35 eV, or 50% of r²SCAN+rVV10's value. RPBE, without dispersion, has the opposite sign to r²SCAN+rVV10.", "zero_point_term_to_add_eV": {"r²SCAN+rVV10": 0.01}}, {"quantity": "reaction energy", "definition": "The energy of the path's end less that of the reactants apart. It's negative where the step releases energy. The product is the minimum in which this path ends, and may not be the lowest.", "eV": {"r²SCAN+rVV10": -2.05, "CCSD(T) on a cluster": -1.98, "HSE06-D3(BJ)": -2.19, "rev-vdW-DF2": -1.76, "RPBE": -1.1, "ωB97M-V": -1.85}, "agreement": "The slab's 4 methods with dispersion agree on the sign, and span 0.43 eV, or 21% of r²SCAN+rVV10's value. RPBE, without dispersion, has the same sign as r²SCAN+rVV10.", "zero_point_term_to_add_eV": {"r²SCAN+rVV10": 0.07}}], "rate_constants": {"about": "log₁₀ of rates in s⁻¹ over one saddle at one site, by harmonic transition-state theory. Each takes its method's energies, and r²SCAN+rVV10's quantum vibrations of the atoms that the zero-point terms cover, with those under 50 cm⁻¹ raised to that. The spread is that of the methods with dispersion. It isn't the whole error, since tunnelling, other paths, anharmonic motion and the other atoms' entropy are left out. None is given where a barrier is too low for the theory, or from a molecule that the method binds by under 3kT. They haven't been checked against measurements, and aren't rates of growth or etching.", "tables": [{"of": "From the gas over the saddle. It's for a free site and an ideal gas at 1 Torr, and holds while adsorbed molecules mostly desorb again. None is given where they would mostly fill the site.", "rates": [{"celsius": 400, "log10_per_second": {"r²SCAN+rVV10": 1.7, "CCSD(T) on a cluster": -0.4, "HSE06-D3(BJ)": 2.5, "rev-vdW-DF2": 0.5, "RPBE": -4.3, "ωB97M-V": -0.9}, "spread_in_decades": 3.4}, {"celsius": 600, "log10_per_second": {"r²SCAN+rVV10": 1.7, "CCSD(T) on a cluster": 0.1, "HSE06-D3(BJ)": 2.3, "rev-vdW-DF2": 0.8, "RPBE": -2.9, "ωB97M-V": -0.3}, "spread_in_decades": 2.6}, {"celsius": 800, "log10_per_second": {"r²SCAN+rVV10": 1.7, "CCSD(T) on a cluster": 0.5, "HSE06-D3(BJ)": 2.3, "rev-vdW-DF2": 1.0, "RPBE": -2.0, "ωB97M-V": 0.2}, "spread_in_decades": 2.1}, {"celsius": 1000, "log10_per_second": {"r²SCAN+rVV10": 1.8, "CCSD(T) on a cluster": 0.7, "HSE06-D3(BJ)": 2.3, "rev-vdW-DF2": 1.2, "RPBE": -1.4, "ωB97M-V": 0.5}, "spread_in_decades": 1.8}]}, {"of": "From the path's start over the saddle. The molecule can desorb instead, so this doesn't rank gases by how readily they react.", "rates": [{"celsius": 400, "log10_per_second": {"r²SCAN+rVV10": 7.9, "CCSD(T) on a cluster": 6.7, "HSE06-D3(BJ)": 6.6, "rev-vdW-DF2": 7.1, "RPBE": null, "ωB97M-V": 5.8}, "spread_in_decades": 2.1}, {"celsius": 600, "log10_per_second": {"r²SCAN+rVV10": 8.9, "CCSD(T) on a cluster": 7.9, "HSE06-D3(BJ)": 7.9, "rev-vdW-DF2": 8.3, "RPBE": null, "ωB97M-V": 7.3}, "spread_in_decades": 1.6}, {"celsius": 800, "log10_per_second": {"r²SCAN+rVV10": 9.5, "CCSD(T) on a cluster": 8.8, "HSE06-D3(BJ)": 8.7, "rev-vdW-DF2": 9.1, "RPBE": null, "ωB97M-V": 8.2}, "spread_in_decades": 1.3}, {"celsius": 1000, "log10_per_second": {"r²SCAN+rVV10": 9.9, "CCSD(T) on a cluster": 9.3, "HSE06-D3(BJ)": 9.3, "rev-vdW-DF2": 9.6, "RPBE": null, "ωB97M-V": 8.8}, "spread_in_decades": 1.1}]}, {"of": "Backwards from the path's end over the saddle.", "rates": [{"celsius": 400, "log10_per_second": {"r²SCAN+rVV10": -1.1, "CCSD(T) on a cluster": -2.5, "HSE06-D3(BJ)": -1.3, "rev-vdW-DF2": -0.1, "RPBE": 0.1, "ωB97M-V": -2.1}, "spread_in_decades": 2.4}, {"celsius": 600, "log10_per_second": {"r²SCAN+rVV10": 2.2, "CCSD(T) on a cluster": 1.1, "HSE06-D3(BJ)": 2.1, "rev-vdW-DF2": 2.9, "RPBE": 3.1, "ωB97M-V": 1.4}, "spread_in_decades": 1.8}, {"celsius": 800, "log10_per_second": {"r²SCAN+rVV10": 4.3, "CCSD(T) on a cluster": 3.4, "HSE06-D3(BJ)": 4.2, "rev-vdW-DF2": 4.9, "RPBE": 5.0, "ωB97M-V": 3.6}, "spread_in_decades": 1.5}, {"celsius": 1000, "log10_per_second": {"r²SCAN+rVV10": 5.7, "CCSD(T) on a cluster": 4.9, "HSE06-D3(BJ)": 5.6, "rev-vdW-DF2": 6.2, "RPBE": 6.3, "ωB97M-V": 5.1}, "spread_in_decades": 1.3}]}]}, "states": {"about": "All of these are r²SCAN+rVV10's, unless a key names another method. An atom's number is its place in the cell, and a bonded neighbour is any atom within about 1.3 times the sum of the covalent radii, which at a saddle can be a mere contact. Energies count from the surface before the step, with any arriving gas far away. An imaginary wavenumber is from DFT's curvature along a direction that the optimiser's model gave, so its size is a lower limit. Stiff vibrations are the harmonic ones above 1300 cm⁻¹, of the atoms around the reacting bonds alone. Bader's charges are left out where their basins were doubtful, and on a slab with covalent bonds between like atoms, where their signs can mislead. Löwdin's are on another scale, and are too positive by the electrons that their orbitals miss, as their mean shows. A slab's gap and edges are those of the whole thin slab at its k-points, surface states and underside included, so they aren't the material's own. Those points omit Γ, so they can overstate even the slab's gap, and serve only to compare states. Where a molecule has no bound empty level, its LUMO is a state of its box. The dipole is the whole cell's, and is positive where its positive end is on top.", "in_order": [{"state": "the surface before the step", "is": "a minimum", "lengths_Å": {"Si11–H159": 1.49}, "stiff_vibrations_per_cm": [2149, 2157], "bonded_neighbours_Å": {"Si11": "H159 1.49, Si23 2.39, Si27 2.39, Si12 2.42", "H159": "Si11 1.49"}, "loewdin_charges_e": {"Si11": 0.15, "H159": -0.04, "mean of all atoms": 0.04}, "gap_eV": {"r²SCAN+rVV10": 1.64, "HSE06-D3(BJ)": 2.09}, "band_edges_from_the_vacuum_eV": {"r²SCAN+rVV10": {"highest_filled": -5.43, "lowest_empty": -3.79}, "HSE06-D3(BJ)": {"highest_filled": -5.67, "lowest_empty": -3.58}}, "dipole_e_Å": 0.14}, {"state": "the arriving gas", "is": "a molecule of SiCl₂", "bonded_neighbours_Å": {"Si161": "Cl162 2.08, Cl163 2.08"}, "loewdin_charges_e": {"Si161": 0.6, "mean of all atoms": 0.06}, "homo_lumo_gap_eV": {"r²SCAN+rVV10": 3.3, "HSE06-D3(BJ)": 4.12}}, {"state": "the path's start", "is": "a minimum", "energy_eV": -0.7, "lengths_Å": {"Si161–Si11": 2.94, "Si161–H159": 2.35, "Si11–H159": 1.51}, "stiff_vibrations_per_cm": [2063, 2155], "bonded_neighbours_Å": {"Si11": "H159 1.51, Si23 2.38, Si27 2.38, Si12 2.44", "H159": "Si11 1.51", "Si161": "Cl162 2.10, Cl163 2.10"}, "loewdin_charges_e": {"Si11": 0.14, "H159": -0.03, "Si161": 0.54, "mean of all atoms": 0.04}, "gap_eV": {"r²SCAN+rVV10": 1.6, "HSE06-D3(BJ)": 2.05}, "dipole_e_Å": -0.1}, {"state": "the saddle", "is": "a saddle", "energy_eV": -0.09, "lengths_Å": {"Si161–Si11": 2.34, "Si161–H159": 1.64, "Si11–H159": 1.93}, "angles_deg": {"H159–Si11–Si161": 44, "Si11–H159–Si161": 82}, "imaginary_wavenumber_per_cm": 436, "stiff_vibrations_per_cm": [1569, 2151], "bonded_neighbours_Å": {"Si11": "Si161 2.34, Si27 2.37, Si23 2.37, Si12 2.49", "H159": "Si161 1.64", "Si161": "H159 1.64, Cl163 2.07, Cl162 2.07, Si11 2.34"}, "loewdin_charges_e": {"Si11": 0.19, "H159": -0.03, "Si161": 0.53, "mean of all atoms": 0.04}, "gap_eV": {"r²SCAN+rVV10": 1.27, "HSE06-D3(BJ)": 1.72}, "dipole_e_Å": -0.1}, {"state": "the path's end", "is": "a minimum", "energy_eV": -2.05, "lengths_Å": {"Si161–Si11": 2.35, "Si161–H159": 1.48, "Si11–H159": 3.31}, "stiff_vibrations_per_cm": [2152, 2228], "bonded_neighbours_Å": {"Si11": "Si161 2.35, Si23 2.39, Si27 2.39, Si12 2.43", "H159": "Si161 1.48", "Si161": "H159 1.48, Cl162 2.06, Cl163 2.06, Si11 2.35"}, "loewdin_charges_e": {"Si11": -0.03, "H159": -0.07, "Si161": 0.8, "mean of all atoms": 0.04}, "gap_eV": {"r²SCAN+rVV10": 1.63, "HSE06-D3(BJ)": 2.09}, "dipole_e_Å": 0.08}]}, "structures": {"about": "Positions in Å of the reacting groups and the atoms that hold them, with the vacuum along +z. The slab is periodic in its plane, so two bonded atoms may be printed a cell apart. The minima and saddles are r²SCAN+rVV10's.", "the path's start": "Si11 8.69 7.92 14.73; Si12 11.13 7.92 14.76; Si23 8.05 5.92 13.59; Si27 8.05 9.92 13.59; H159 8.27 7.92 16.18; Si161 5.95 7.92 15.79; Cl162 5.95 9.53 17.14; Cl163 5.94 6.24 17.04", "the saddle": "Si11 8.55 7.92 14.65; Si12 11.04 7.92 14.79; Si23 8.03 5.89 13.54; Si27 8.03 9.95 13.54; H159 8.51 7.98 16.57; Si161 6.90 7.93 16.30; Cl162 6.40 9.64 17.35; Cl163 6.47 6.28 17.46", "the path's end": "Si11 8.66 7.92 14.74; Si12 11.09 7.92 14.78; Si23 8.04 5.92 13.58; Si27 8.04 9.91 13.58; H159 8.37 7.86 18.04; Si161 7.55 7.90 16.81; Cl162 6.34 9.57 16.95; Cl163 6.29 6.26 16.88"}, "run_times": ["relaxations with the learned potential PET-MAD and D3(BJ) (160 atoms): 37 s on 8 vCPUs (AMD EPYC).", "search for the step's paths with the learned potential PET-MAD and D3(BJ) (163 atoms): 2,601 s on 16 vCPUs (AMD EPYC).", "r²SCAN+rVV10 relaxation in our DFT code, with the learned potential PET-MAD choosing the steps, 4 runs (160 to 163 atoms): 58 to 98 s each on 16 vCPUs (AMD EPYC).", "r²SCAN+rVV10 single point in our DFT code, with a search for lower electronic states, 7 runs (160 to 163 atoms): 127 to 423 s each on 16 vCPUs (AMD EPYC).", "r²SCAN+rVV10 relaxation of a molecule in our DFT code, with the learned potential PET-MAD choosing the steps (3 atoms): 15 s on 8 vCPUs (AMD EPYC).", "r²SCAN+rVV10 single point of a molecule in our DFT code, with a search for lower electronic states (3 atoms): 24 s on 8 vCPUs (AMD EPYC).", "r²SCAN+rVV10 search for saddles and their ends in our DFT code, with the learned potential PET-MAD choosing the steps (163 atoms): 1,132 s on 16 vCPUs (AMD EPYC).", "rev-vdW-DF2 single point of a molecule in our DFT code, with a search for lower electronic states (3 atoms): 11 s on 8 vCPUs (AMD EPYC).", "RPBE single point of a molecule in our DFT code, with a search for lower electronic states (3 atoms): 6 s on 8 vCPUs (AMD EPYC).", "HSE06-D3(BJ) single point of a molecule in our DFT code, with a search for lower electronic states (3 atoms): 16 s on 8 vCPUs (AMD EPYC).", "ωB97M-V single point of a molecule in our DFT code, with a search for lower electronic states (3 atoms): 31 s on 8 vCPUs (AMD EPYC).", "rev-vdW-DF2 single point in our DFT code, with a search for lower electronic states (160 atoms): 88 s on 16 vCPUs (AMD EPYC).", "RPBE single point in our DFT code, with a search for lower electronic states (160 atoms): 116 s on 16 vCPUs (Intel Xeon).", "HSE06-D3(BJ) single point in our DFT code, with a search for lower electronic states (160 atoms): 22 s on one H200.", "ωB97M-V single point in our DFT code, with a search for lower electronic states (160 atoms): 67 s on one H200.", "rev-vdW-DF2 single points on 3 structures in our DFT code, with a search for lower electronic states (163 atoms): 324 s on 16 vCPUs (AMD EPYC).", "RPBE single points on 3 structures in our DFT code, with a search for lower electronic states (163 atoms): 180 s on 16 vCPUs (AMD EPYC).", "HSE06-D3(BJ) single points on 3 structures in our DFT code, with a search for lower electronic states (163 atoms): 58 s on one H200.", "ωB97M-V single points on 3 structures in our DFT code, with a search for lower electronic states (163 atoms): 190 s on one H200.", "r²SCAN+rVV10 force constants by finite differences in our DFT code, 4 runs (160 to 163 atoms): 628 to 973 s each on 16 vCPUs (AMD EPYC).", "r²SCAN+rVV10 force constants by finite differences in our DFT code (3 atoms): 42 s on 8 vCPUs (AMD EPYC).", "single points of a molecule or a capped cluster in HSE06-D3(BJ), ωB97M-V, r²SCAN+rVV10, in a triple-zeta basis, in our DFT code, 5 runs (3 to 17 atoms): 6 to 27 s each on 8 vCPUs (AMD EPYC, Intel Xeon).", "CCSD(T) of a molecule or a capped cluster in a triple-zeta basis, with MP2 in a quadruple-zeta one, in our DFT code, 2 runs (3 to 14 atoms): 19 to 79 s each on 8 vCPUs (Intel Xeon).", "CCSD(T) of a molecule or a capped cluster in a triple-zeta basis, with MP2 in a quadruple-zeta one, in our DFT code, 3 runs (17 atoms): 71 to 92 s each on 16 vCPUs (AMD EPYC, Intel Xeon)."]}